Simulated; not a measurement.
{"formula": "RbCe2S6", "space_group": "Immm", "property": "electric field gradients and quadrupole couplings", "method": {"name": "r²SCAN+rVV10", "program": "dft", "known_error": "In our tests on 74 crystals, none a known magnet or with a U, 83 quadrupole couplings lay typically 10% from the measured ones, but small ones can be far off, and in four salts with nearly degenerate d orbitals Fe's Mössbauer splittings were mostly 1.6 to 3 times too large."}, "notes": ["The gradients are for atoms at rest. Vzz is the tensor's principal value of largest size. A coupling is the size of eQVzz/h, for the isotope's tabulated quadrupole moment Q (Stone, IAEA, INDC(NDS)-0833, 2021). A site's number counts its element's sites in the structure's order.", "Spin–orbit coupling is left out, which can move the gradients at and beside Ce. In our tests it moved some heavy elements' by next to nothing, and Bi's in Bi₂Se₃ by over half.", "The gradients are those of the magnetic state, whose order, uneven filling of the orbitals or slight distortion can give a site a gradient or an asymmetry that the structure's symmetry forbids. Where it makes a site's atoms differ, the largest is given. An NQR line leaves out the hyperfine field of that order, which would split it.", "The remaining notes are on the crystal's structure and ground state.", "r²SCAN leaves the 4f electron of trivalent Ce at the Fermi level, which can make an insulator a metal. A partly filled 4f shell has several states in r²SCAN, and a calculation can end in one that is up to 0.1 eV per atom above the lowest.", "r²SCAN+rVV10 can give a metal moments that are too large, or that the real one lacks, and can choose the wrong order."], "caution": "Some of these results are doubtful; see the notes after them.", "values": {"sites": {"Rb": {"Vzz_1e21_V_per_m2": -1.37, "asymmetry": 0.01, "Vzz_axis": "along c", "isotope": "87Rb", "quadrupole_coupling_size_MHz": 4.44, "highest_NQR_line_MHz": 2.22}, "Ce": {"Vzz_1e21_V_per_m2": null}, "S1": {"Vzz_1e21_V_per_m2": 0.78, "asymmetry": 0.93, "isotope": "33S", "quadrupole_coupling_size_MHz": 1.3, "highest_NQR_line_MHz": 0.74}, "S2": {"Vzz_1e21_V_per_m2": 24.6, "asymmetry": 0.07, "isotope": "33S", "quadrupole_coupling_size_MHz": 41.3, "highest_NQR_line_MHz": 20.7}}}, "structure": {"cell": {"a": 4.086, "b": 5.452, "c": 20.947}, "sites": [["Rb", "2a", 0, 0, 0], ["Ce", "4j", 0.5, 0, 0.3148], ["S", "4i", 0, 0, 0.2232], ["S", "8l", 0, 0.1906, 0.3976]], "relaxed_in": "r²SCAN+rVV10", "starting_structure": "a guess, made by putting other elements into another crystal's structure, and relaxing or resizing it with learned potentials"}, "ground_state": {"method": "r²SCAN+rVV10", "program": "dft", "energy_above_hull_meV_per_atom": 0, "magnetic_order": "ferromagnetic", "kind_of_order_is_decided_in_this_method": false}, "notes_on_the_results": {"notes": ["In 10²¹ V/m², Vzz comes out as −7.54 (asymmetry 0.26) at Ce. That isn't given as a value, since the f shell may be partly filled, and this calculation can't be relied on for which of its orbitals are filled.", "At S1 and S2, a coarser mesh of k-points may change the gradient by up to a quarter, or by 0.04 × 10²¹ V/m² where it is small.", "Where the asymmetry is near 1, Vzz's sign and axis say little.", "The remaining notes are on the crystal's structure and ground state.", "The magnetic order is undecided, since the lowest states are too close to rank with confidence."]}, "run_times": {"this_property": ["r²SCAN+rVV10 single point with electric field gradients, 2 runs (9 atoms, spin-polarised): 2.0 min (960 k-points) and 3.4 min (1,875 k-points) on 16 vCPUs (Intel Xeon)."]}}